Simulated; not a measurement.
{"formula": "MgSiO3", "space_group": "P2_1/c", "property": "effective masses", "method": {"name": "r²SCAN without spin–orbit coupling or phonons, as the bare bands' conductivity masses, averaged over each edge's carriers at 300 K", "program": "The DFT code and BoltzTraP2 26.3.1"}, "notes": ["A carrier's mass is the harmonic mean over directions.", "The distance to the next band is the least at one k-point, among the states within 0.1 eV of the edge.", "The remaining notes are on the crystal's structure and ground state.", "The gap in r²SCAN is typically 20 to 30% too narrow, by our tests."], "caution": "Some of these results are doubtful; see the notes after them.", "values": {"electron_mass_mₑ": 0.45, "electron_masses_by_direction_mₑ": {"along c": 0.41, "along b": 0.45, "normal to the bc plane": 0.48}, "electron_density_of_states_mass_mₑ": 0.44, "effective_density_of_conduction_states_at_300_K_per_cm3": 7.3e+18, "conduction_bottom_at": "Γ", "distance_to_the_next_conduction_band_eV": 1.77, "hole_mass_mₑ": 6.8, "hole_masses_by_direction_mₑ": {"along c": 3.5, "along b": 9.0, "normal to the bc plane": 22}, "hole_density_of_states_mass_mₑ": 7.1, "effective_density_of_valence_states_at_300_K_per_cm3": 4.7e+20, "valence_top_at": "Γ", "distance_to_the_next_valence_band_eV": 0.0}, "structure": {"cell": {"a": 9.375, "b": 8.81, "c": 5.166, "beta": 103.28}, "sites": [["Mg", "4e", 0.2441, 0.0127, 0.4574], ["Mg", "4e", 0.2489, 0.6536, 0.4652], ["Si", "4e", 0.0536, 0.1629, 0.825], ["Si", "4e", 0.4567, 0.159, 0.2527], ["O", "4e", 0.1057, 0.193, 0.1542], ["O", "4e", 0.1239, 0.6604, 0.7474], ["O", "4e", 0.1344, 0.0176, 0.7447], ["O", "4e", 0.3665, 0.6604, 0.1797], ["O", "4e", 0.3769, 0.5009, 0.6979], ["O", "4e", 0.3938, 0.2185, 0.5114]], "relaxed_in": "r²SCAN", "starting_structure": "a measured one from the Crystallography Open Database"}, "ground_state": {"method": "r²SCAN", "program": "dft", "energy_above_hull_meV_per_atom": 0, "magnetic_order": "none"}, "notes_on_the_results": {"on_the_method": {"known_error": "We have no test on bands as narrow as its holes', whose masses depend strongly on the functional, and whose real carriers often hop as small polarons, while in our tests the electrons' masses of 12 semiconductors were 8% off HSE06's."}}, "run_times": {"this_property": ["r²SCAN single point with band energies, 6 runs (40 atoms, 24 k-points): from 7 s (bands at 5 k-points) to 1.7 min (bands at 320 k-points) on 16 vCPUs, summing to 5.1 min.", "r²SCAN single point with band energies (40 atoms, 24 k-points, bands at 1 k-point): 24 s on 4 vCPUs (Intel Xeon).", "BoltzTraP2, band interpolation and Boltzmann transport (40 atoms, 5 bands, 484 irreducible k-points): 15 s on 4 vCPUs (Intel Xeon).", "Together these used 84 vCPU-minutes."]}}